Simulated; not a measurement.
{"formula": "SbF5", "space_group": "C2/c", "property": "electric field gradients and quadrupole couplings", "method": {"name": "r²SCAN+rVV10", "program": "dft", "known_error": "In our tests on 74 crystals, 83 quadrupole couplings of various elements lay typically 10% from the measured ones, and within 25% four times in five, though small ones can be far off."}, "notes": ["The gradients are for atoms at rest. Vzz is the tensor's principal value of largest size. A coupling is the size of eQVzz/h, for the isotope's tabulated quadrupole moment Q (Stone, IAEA, INDC(NDS)-0833, 2021). A site's number counts its element's sites in the structure's order.", "Spin–orbit coupling is left out, which can move the gradients at and beside Sb. In our tests it moved some heavy elements' by next to nothing, and Bi's in Bi₂Se₃ by over half.", "The remaining notes are on the crystal's structure and ground state.", "The gap of a halide in r²SCAN+rVV10 is typically 25 to 35% too narrow, by our tests."], "values": {"sites": {"Sb": {"Vzz_1e21_V_per_m2": 33.6, "asymmetry": 0.01, "Vzz_axis": "towards a neighbouring F", "isotope": "121Sb", "quadrupole_coupling_size_MHz": 441, "highest_NQR_line_MHz": 132}, "F1": {"Vzz_1e21_V_per_m2": 16.8, "asymmetry": 0.27}, "F2": {"Vzz_1e21_V_per_m2": 18.2, "asymmetry": 0.12}, "F3": {"Vzz_1e21_V_per_m2": 18.1, "asymmetry": 0.16}}}, "structure": {"cell": {"a": 5.103, "b": 9.322, "c": 7.251, "beta": 106.2}, "sites": [["Sb", "4c", 0.25, 0.25, 0], ["F", "4e", 0, 0.6739, 0.25], ["F", "8f", 0.039, 0.1511, 0.4509], ["F", "8f", 0.1766, 0.4072, 0.1342]], "relaxed_in": "r²SCAN+rVV10", "starting_structure": "a calculated one from the Alexandria database"}, "ground_state": {"method": "r²SCAN+rVV10", "program": "dft", "energy_above_hull_meV_per_atom": 10, "magnetic_order": "none"}, "notes_on_the_results": {"notes": ["Among the atoms of Sb, Vzz lies along 2 different directions.", "By Löwdin's projections, Sb's p orbital along the axis of Vzz holds 0.48 electrons, and the two across it 0.48 each on average. These counts move charge from anions to cations, so they compare only between sites with like neighbours, and to about 0.03 electron. In our tests an imbalance of under 0.2 electron followed the gradient poorly.", "The remaining notes are on the crystal's structure and ground state.", "The crystal's relaxation began in space group P2_1/c with 24 atoms in the primitive cell, and ended within 0.03 Å of the higher symmetry of space group C2/c.", "The crystal lies 10 meV per atom above another structure of this formula, one built by analogy with a form of BiF₅, in space group I4/m."]}, "run_times": {"this_property": ["r²SCAN+rVV10 single point with electric field gradients (12 atoms, 245 k-points): 6 s on 16 vCPUs (AMD EPYC).", "r²SCAN+rVV10 single point (12 atoms, 245 k-points): 10 s on 16 vCPUs (Intel Xeon).", "Together these used 4.3 vCPU-minutes."]}}